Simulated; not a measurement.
{"material": "amorphous In₆₈Zn₂₀Sn₁₂ oxide", "family": "amorphous oxide semiconductors", "design": {"base": "In", "second": "Zn", "second_percent": 20, "third": "Sn", "third_percent": 12, "fourth": null, "fourth_percent": 0}, "nominal_atomic_percent": {"In": 27.64, "O": 59.35, "Sn": 4.88, "Zn": 8.13}, "method": "One cell of this glass, which learned potentials quenched from the melt and DFT then relaxed. One cell's values scatter about the glass's. Springs kept the hot anions from pairing. So fast a quench leaves more disorder than a real glass has, and the composition may really crystallise or unmix. VASP then calculated the cells in r²SCAN+rVV10 at one k-point, without spin. A cell counts as relaxed if no force is over 0.15 eV/Å. A learned potential proposes how the ions follow a strain or a field, and directions in which it slides are pinned. That can leave one cell's modulus a fifth too high. The moduli are Voigt's averages, an upper bound. Neighbours are counted within 1.32 times the cation's usual distance to its three nearest anions, and their means are over the cations. The mean bond length averages each kind of bond's median. The formation energy is from the elements' crystals and molecules, whose runs had their own cutoff and k-meshes, with no correction. The electrons' responses are plain r²SCAN's. The spectrum is of independent electrons on a finer mesh, with the empty bands raised by HSE06's shift. Tauc's line is fitted where α is 30,000 to 200,000 per cm, and no gap is given where it ends well below the cells' lowest transitions. The index is at 633 nm, from ε∞ in a finite field, with that spectrum's dispersion.", "check_against_measurements": {"summary": "Against measurements on dense films and bulk glasses of oxides and oxynitrides, this method's mean error, and its root-mean-square error in a change, were: density 1% low and 5% (45 cases); Young's modulus 18% low and 21% (29 cases); index 1% high and 3% (34 cases); dielectric constant κ 3% low and 37% (76 cases); Tauc gap 13% low and 23% (31 cases, and 1 with no value). Over amorphous materials of all sorts, they were 1% high and 2% for 50 bond lengths, and 1% high and 13% for 53 coordination numbers. No formation energy or thermal conductivity was compared.", "properties": {"density": {"bar": "met", "least_change_taken_as_resolved": "12%"}, "Young's modulus": {"bar": "missed, with an error in a change of 21% (23% among films), against a bar of 11% and 64% for predicting no change", "least_change_taken_as_resolved": "26%"}, "refractive index": {"bar": "missed, with an error in a change of 4.1% among films, against a bar of 3.5% and 19% for predicting no change", "least_change_taken_as_resolved": "7%"}, "dielectric constant κ": {"bar": "missed, with an error in a change of 37% (45% among films), against a bar of 15% and 90% for predicting no change", "least_change_taken_as_resolved": "57%"}, "mean bond length": {"bar": "missed, with an error in a change of 2.7% among films, against a bar of 2% and 22% for predicting no change", "least_change_taken_as_resolved": "4%"}, "mean coordination number": {"bar": "missed, with an error in a change of 13% (15% among films), against a bar of 10% and 69% for predicting no change", "least_change_taken_as_resolved": "17%"}}}, "atoms_in_the_cell": {"In": 28, "O": 60, "Sn": 5, "Zn": 8}, "density_g_per_cm3": 6.621, "youngs_modulus_gpa": 107.005, "mean_coordination": 5.415, "mean_bond_length_angstrom": 2.128, "formation_energy_ev_per_atom": -1.715, "bulk_modulus_gpa": 107.143, "shear_modulus_gpa": 40.12, "failures": [], "structure_from_the_learned_potential": {"cubic_cell_side_angstrom": 11.022, "positions_angstrom": {"In": [[2.316, 3.257, 10.281], [9.38, 9.037, 3.962], [8.973, 5.261, 7.79], [2.1, 10.83, 0.639], [7.539, 5.027, 10.717], [7.146, 7.444, 1.725], [4.01, 5.544, 4.707], [4.341, 6.401, 10.081], [7.853, 5.667, 4.83], [2.051, 5.757, 7.77], [10.098, 8.135, 0.218], [5.178, 2.147, 10.954], [2.075, 10.896, 3.736], [10.373, 7.728, 6.821], [1.928, 3.178, 2.654], [4.268, 10.574, 6.634], [6.065, 8.806, 4.27], [0.141, 10.926, 6.143], [7.744, 2.991, 2.123], [4.765, 2.377, 4.077], [5.038, 9.881, 9.902], [6.072, 7.243, 7.414], [5.604, 4.179, 7.489], [9.994, 2.387, 10.398], [2.028, 0.77, 8.684], [9.503, 2.494, 6.937], [7.589, 0.964, 4.452], [9.372, 10.14, 8.832]], "O": [[2.374, 10.237, 5.716], [6.379, 3.621, 0.769], [5.275, 7.213, 3.083], [2.067, 4.89, 5.731], [4.699, 1.61, 2.09], [5.665, 2.549, 8.898], [10.956, 5.808, 7.325], [4.32, 5.834, 7.96], [7.071, 5.381, 8.721], [10.489, 8.064, 9.056], [4.295, 9.879, 3.519], [0.874, 1.733, 10.135], [9.613, 9.59, 6.67], [1.875, 9.187, 2.429], [8.111, 0.961, 2.308], [9.405, 4.46, 5.764], [9.488, 1.624, 5.016], [9.614, 3.545, 8.737], [6.238, 0.263, 10.995], [0.063, 10.241, 4.233], [0.507, 10.45, 8.24], [0.202, 6.816, 1.57], [3.403, 6.666, 1.096], [7.852, 7.465, 3.751], [1.617, 1.133, 2.121], [7.675, 9.988, 4.705], [4.901, 8.541, 6.084], [1.325, 4.165, 0.84], [1.688, 7.822, 7.145], [9.298, 0.506, 10.601], [8.72, 6.492, 0.66], [3.863, 4.22, 3.055], [4.334, 3.601, 5.854], [4.06, 4.275, 10.699], [6.775, 2.836, 3.961], [5.923, 5.776, 5.711], [7.316, 3.04, 6.822], [2.756, 7.199, 4.077], [10.672, 7.286, 4.679], [8.313, 9.145, 10.373], [8.198, 6.938, 6.723], [2.61, 2.004, 4.454], [9.348, 9.247, 1.859], [5.721, 0.885, 5.689], [2.219, 3.729, 8.24], [3.125, 9.869, 8.809], [8.654, 4.639, 3.133], [6.623, 9.45, 1.927], [5.963, 6.206, 0.518], [5.806, 10.6, 8.086], [0.624, 1.887, 6.76], [9.154, 3.773, 0.63], [0.315, 4.228, 3.482], [2.149, 6.775, 9.693], [3.933, 9.616, 0.721], [8.541, 0.813, 7.85], [5.485, 7.966, 9.286], [3.329, 1.226, 10.453], [0.916, 9.38, 10.824], [3.377, 1.37, 7.288]], "Sn": [[3.663, 8.229, 2.34], [6.611, 1.325, 7.621], [2.429, 2.889, 6.344], [1.461, 8.676, 9.021], [8.052, 10.554, 0.851]], "Zn": [[0.21, 5.373, 5.182], [10.068, 5.227, 1.834], [2.806, 8.324, 5.648], [4.714, 4.95, 1.466], [9.82, 3.274, 4.132], [0.874, 7.682, 3.223], [5.161, 10.807, 1.888], [1.659, 6.082, 0.553]]}}, "structure_relaxed_by_dft": {"cubic_cell_side_angstrom": 10.989, "positions_angstrom": {"In": [[2.31, 3.236, 10.247], [9.345, 9.004, 3.952], [8.964, 5.283, 7.788], [2.079, 10.798, 0.633], [7.535, 4.994, 10.67], [7.138, 7.406, 1.714], [4.019, 5.549, 4.67], [4.332, 6.381, 10.057], [7.837, 5.652, 4.824], [2.062, 5.747, 7.738], [10.067, 8.098, 0.216], [5.157, 2.145, 10.917], [2.059, 10.873, 3.724], [10.359, 7.718, 6.787], [1.92, 3.17, 2.641], [4.252, 10.536, 6.612], [6.043, 8.768, 4.263], [0.099, 10.921, 6.11], [7.723, 2.984, 2.124], [4.748, 2.369, 4.069], [5.028, 9.855, 9.875], [6.06, 7.229, 7.398], [5.589, 4.17, 7.459], [9.97, 2.368, 10.391], [2.015, 0.765, 8.634], [9.472, 2.514, 6.939], [7.563, 0.963, 4.445], [9.339, 10.101, 8.806]], "O": [[2.351, 10.215, 5.701], [6.375, 3.597, 0.753], [5.243, 7.155, 3.103], [2.075, 4.888, 5.704], [4.675, 1.614, 2.085], [5.659, 2.543, 8.872], [10.941, 5.79, 7.318], [4.303, 5.821, 7.938], [7.048, 5.378, 8.683], [10.446, 8.026, 9.019], [4.281, 9.845, 3.517], [0.871, 1.71, 10.103], [9.559, 9.567, 6.638], [1.866, 9.174, 2.412], [8.068, 0.949, 2.31], [9.385, 4.446, 5.765], [9.465, 1.609, 5.023], [9.54, 3.552, 8.759], [6.226, 0.273, 10.962], [0.05, 10.222, 4.201], [0.495, 10.41, 8.201], [0.211, 6.795, 1.566], [3.398, 6.643, 1.087], [7.828, 7.44, 3.733], [1.592, 1.142, 2.105], [7.645, 9.956, 4.696], [4.87, 8.507, 6.067], [1.305, 4.14, 0.83], [1.675, 7.804, 7.113], [9.283, 0.483, 10.579], [8.709, 6.457, 0.643], [3.845, 4.207, 3.041], [4.329, 3.594, 5.827], [4.053, 4.252, 10.667], [6.755, 2.844, 3.954], [5.912, 5.765, 5.701], [7.296, 3.026, 6.783], [2.729, 7.176, 4.049], [10.63, 7.262, 4.662], [8.265, 9.1, 10.34], [8.181, 6.939, 6.696], [2.583, 2.002, 4.44], [9.317, 9.211, 1.853], [5.696, 0.878, 5.659], [2.218, 3.72, 8.216], [3.122, 9.836, 8.764], [8.625, 4.637, 3.135], [6.585, 9.404, 1.915], [5.96, 6.176, 0.512], [5.805, 10.553, 8.057], [0.62, 1.901, 6.753], [9.146, 3.746, 0.661], [0.314, 4.218, 3.465], [2.143, 6.76, 9.661], [3.923, 9.586, 0.717], [8.527, 0.824, 7.847], [5.467, 7.944, 9.261], [3.325, 1.205, 10.413], [0.902, 9.343, 10.787], [3.379, 1.371, 7.259]], "Sn": [[3.652, 8.203, 2.325], [6.595, 1.316, 7.593], [2.427, 2.892, 6.323], [1.459, 8.65, 8.987], [8.021, 10.513, 0.851]], "Zn": [[0.219, 5.357, 5.166], [10.059, 5.203, 1.846], [2.783, 8.305, 5.615], [4.721, 4.922, 1.47], [9.794, 3.261, 4.13], [0.872, 7.661, 3.207], [5.144, 10.781, 1.888], [1.656, 6.052, 0.544]]}}, "run_times": ["melt and quench on the learned potential PET-MAD-S 1.6 (with VASP's single points, to correct its pressure), 6 runs (101 to 103 atoms): 2,581 to 7,199 s each on 16 vCPUs (AMD EPYC, Intel Xeon).", "r²SCAN+rVV10 relaxation in VASP, 6 runs (101 to 103 atoms): 1,036 to 12,819 s each on 16 vCPUs (AMD EPYC, Intel Xeon).", "r²SCAN response to a field in VASP, 4 runs (101 to 103 atoms): 2,747 to 3,910 s each on 16 vCPUs (AMD EPYC).", "r²SCAN+rVV10 force constants in VASP, 4 runs (101 to 103 atoms): 1,185 to 3,098 s each on 16 vCPUs (AMD EPYC).", "r²SCAN+rVV10 elastic constants in VASP, 6 runs (101 to 103 atoms): 2,211 to 4,219 s each on 16 vCPUs (AMD EPYC, Intel Xeon).", "HSE06 levels in VASP, 4 runs (101 to 103 atoms): 336 to 478 s each on 16 vCPUs (AMD EPYC).", "r²SCAN optical spectrum in VASP, 4 runs (101 to 103 atoms): 1,287 to 2,620 s each on 16 vCPUs (AMD EPYC, Intel Xeon)."]}